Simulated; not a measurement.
{"material": "amorphous Si₂₃Ge₁₄Se₆₃", "family": "selector and phase-change alloys", "design": {"base": "Se", "second": "Ge", "second_percent": 14, "third": "Si", "third_percent": 23, "fourth": null, "fourth_percent": 0}, "nominal_atomic_percent": {"Ge": 14.0, "Se": 63.0, "Si": 23.0}, "method": "One cell of this glass, which learned potentials quenched from the melt and DFT then relaxed. One cell's values scatter about the glass's. The melts were cooled under a load, which was chosen to bring six trial glasses near their measured densities. So fast a quench leaves more disorder than a real glass has, and the composition may really crystallise or unmix. VASP then calculated the cells in r²SCAN+rVV10 at one k-point, without spin. A cell counts as relaxed if no force is over 0.15 eV/Å. A learned potential proposes how the ions follow a strain or a field, and directions in which it slides are pinned. That can leave one cell's modulus a fifth too high. The moduli are Voigt's averages, an upper bound. Neighbours are counted within 0.4 Å of the sum of their covalent radii but not across four-membered rings, and their means are over the atoms. The mean bond length averages each kind of bond's median. The formation energy is from the elements' crystals and molecules, whose runs had their own cutoff and k-meshes, with no correction. The electrons' responses are plain r²SCAN's. The spectrum is of independent electrons on a finer mesh, with the empty bands raised by HSE06's shift. Tauc's line is fitted where α is 100,000 to 400,000 per cm. The index is at 1550 nm, from that spectrum alone. The index leaves out the defects' absorption, below the Tauc gap or under 0.25 eV in r²SCAN. A nearly gapless cell's index can be a fifth from the others'.", "check_against_measurements": {"summary": "Against measurements on chalcogenide films and glasses, this method's mean error, and its root-mean-square error in a change, were: density 3% low and 4% (32 cases, and 1 with no value); Young's modulus 14% low and 20% (32 cases); index 7% high and 11% (18 cases); dielectric constant κ 4% high and 24% (8 cases, and 2 with no value); Tauc gap 22% low and 29% (27 cases). Over amorphous materials of all sorts, they were 1% high and 2% for 50 bond lengths, and 1% high and 13% for 53 coordination numbers. Between like materials the Tauc gap did no better than predicting no change. There were too few cases to judge dielectric constant κ. No formation energy or thermal conductivity was compared.", "properties": {"density": {"bar": "met", "least_change_taken_as_resolved": "10%"}, "Young's modulus": {"bar": "missed, with an error in a change of 20%, against a bar of 13% and 44% for predicting no change", "least_change_taken_as_resolved": "22%"}, "refractive index": {"bar": "missed, with an error in a change of 11%, against a bar of 3.5% and 22% for predicting no change", "least_change_taken_as_resolved": "13%"}, "mean bond length": {"bar": "missed, with an error in a change of 2.7% among films, against a bar of 2% and 22% for predicting no change", "least_change_taken_as_resolved": "4%"}, "mean coordination number": {"bar": "missed, with an error in a change of 13% (15% among films), against a bar of 10% and 69% for predicting no change", "least_change_taken_as_resolved": "17%"}}, "failed": {"Tauc gap, between like materials": "an error in a change of 29%, against a bar of 9% and 24% for predicting no change"}}, "atoms_in_the_cell": {"Ge": 14, "Se": 63, "Si": 23}, "density_g_per_cm3": 3.593, "youngs_modulus_gpa": 13.306, "mean_coordination": 2.74, "mean_bond_length_angstrom": 2.371, "formation_energy_ev_per_atom": -0.325, "bulk_modulus_gpa": 10.415, "shear_modulus_gpa": 5.169, "failures": [], "structure_from_the_learned_potential": {"cubic_cell_side_angstrom": 14.508, "positions_angstrom": {"Ge": [[11.409, 3.255, 2.488], [7.712, 10.23, 12.843], [3.546, 8.862, 4.351], [3.255, 10.171, 7.705], [4.053, 11.596, 10.46], [9.822, 8.972, 5.578], [6.29, 8.864, 6.311], [11.802, 0.96, 1.26], [14.393, 13.691, 13.71], [11.902, 7.314, 8.066], [0.063, 10.078, 2.36], [0.975, 12.755, 8.968], [8.684, 7.472, 8.529], [1.965, 0.76, 1.947]], "Se": [[1.889, 11.826, 6.378], [10.373, 9.364, 7.991], [10.501, 0.678, 12.596], [13.36, 11.639, 8.301], [11.738, 6.976, 5.447], [6.987, 0.362, 7.622], [7.084, 0.929, 3.905], [9.832, 7.063, 0.734], [12.754, 4.885, 1.246], [14.396, 7.701, 2.994], [0.363, 5.487, 9.987], [1.089, 1.86, 9.525], [4.75, 12.662, 0.742], [5.82, 9.8, 11.2], [4.689, 12.452, 4.462], [9.481, 0.114, 1.267], [9.298, 4.205, 3.19], [8.111, 7.172, 6.055], [6.502, 5.535, 1.317], [7.623, 11.057, 6.23], [7.223, 9.278, 0.437], [9.544, 3.84, 13.974], [6.338, 4.164, 8.591], [1.355, 11.601, 13.641], [7.989, 11.894, 2.548], [4.149, 7.654, 14.004], [1.94, 10.591, 10.084], [0.443, 8.417, 6.742], [0.738, 0.9, 5.549], [13.92, 13.504, 11.228], [2.594, 4.114, 12.35], [11.426, 11.96, 13.484], [5.634, 4.195, 4.617], [9.841, 13.02, 9.921], [12.011, 1.476, 9.056], [11.946, 5.906, 12.186], [6.94, 6.566, 12.158], [4.152, 13.537, 11.773], [10.227, 5.64, 8.652], [13.117, 10.618, 4.731], [3.499, 6.823, 2.99], [3.694, 2.173, 6.98], [12.954, 9.227, 10.97], [12.675, 14.206, 3.215], [2.232, 0.655, 14.02], [1.662, 4.327, 4.574], [13.634, 2.595, 12.349], [4.904, 11.986, 8.372], [9.237, 2.815, 6.545], [0.257, 2.34, 1.952], [3.842, 6.103, 6.876], [3.511, 7.194, 10.303], [9.52, 9.242, 11.648], [9.896, 13.86, 5.221], [0.968, 7.385, 13.241], [12.467, 8.849, 14.412], [12.511, 3.233, 4.643], [8.577, 2.297, 10.361], [1.419, 13.092, 2.717], [6.051, 9.043, 3.716], [3.774, 1.57, 3.213], [7.779, 12.574, 13.084], [2.713, 9.956, 2.249]], "Si": [[13.487, 8.31, 4.947], [3.467, 12.115, 2.559], [8.754, 5.119, 1.204], [4.954, 4.083, 6.795], [10.253, 0.744, 10.321], [3.671, 5.404, 4.693], [6.629, 11.208, 4.223], [8.297, 0.855, 5.817], [4.992, 7.726, 11.916], [8.703, 13.965, 3.263], [6.392, 7.207, 14.3], [13.784, 1.529, 3.895], [0.797, 3.496, 11.07], [13.693, 1.15, 10.578], [11.149, 5.454, 14.28], [3.075, 13.019, 13.737], [9.861, 13.044, 12.198], [7.784, 2.4, 8.235], [14.478, 10.664, 6.625], [11.497, 9.896, 12.611], [13.299, 7.676, 12.635], [1.873, 6.122, 11.545], [2.48, 2.278, 5.035]]}}, "structure_relaxed_by_dft": {"cubic_cell_side_angstrom": 14.53, "positions_angstrom": {"Ge": [[11.322, 3.234, 2.547], [7.72, 10.273, 12.842], [3.677, 9.061, 4.54], [3.293, 10.095, 7.708], [4.087, 11.608, 10.444], [9.944, 9.046, 5.489], [6.391, 8.766, 6.224], [11.787, 1.065, 1.18], [14.5, 13.733, 13.674], [11.924, 7.307, 8.086], [0.044, 10.169, 2.351], [1.064, 12.775, 8.771], [8.606, 7.59, 8.458], [1.978, 0.784, 1.895]], "Se": [[1.931, 11.768, 6.334], [10.419, 9.394, 7.957], [10.577, 0.671, 12.596], [13.48, 11.521, 8.298], [11.729, 7.007, 5.364], [7.112, 0.248, 7.634], [7.073, 0.935, 3.925], [9.822, 7.095, 0.79], [12.728, 4.874, 1.324], [14.325, 7.76, 2.832], [0.288, 5.561, 10.077], [1.074, 1.965, 9.485], [4.796, 12.634, 0.714], [5.854, 9.812, 11.163], [4.75, 12.529, 4.428], [9.471, 0.179, 1.215], [9.263, 4.297, 3.322], [8.268, 7.189, 5.898], [6.465, 5.688, 1.468], [7.616, 11.042, 6.234], [7.239, 9.371, 0.439], [9.474, 3.848, 14.143], [6.214, 3.954, 8.731], [1.421, 11.625, 13.623], [8.068, 11.959, 2.562], [4.125, 7.813, 14.104], [1.963, 10.655, 10.031], [0.48, 8.339, 6.588], [0.718, 0.842, 5.47], [14.09, 13.518, 11.189], [2.562, 4.13, 12.369], [11.505, 11.957, 13.472], [5.623, 4.284, 4.776], [9.909, 12.985, 9.949], [12.058, 1.456, 9.059], [11.903, 5.852, 12.285], [6.875, 6.59, 12.271], [4.226, 13.547, 11.757], [10.163, 5.773, 8.79], [13.154, 10.639, 4.682], [3.365, 6.953, 3.314], [3.721, 1.971, 6.906], [12.922, 9.148, 10.997], [12.708, 14.182, 3.043], [2.32, 0.663, 14.003], [1.662, 4.27, 4.573], [13.651, 2.553, 12.366], [4.954, 11.93, 8.341], [9.159, 2.888, 6.576], [0.242, 2.345, 1.892], [3.673, 5.91, 7.133], [3.467, 7.255, 10.407], [9.512, 9.276, 11.63], [10.009, 14.029, 5.137], [0.92, 7.394, 13.331], [12.43, 8.841, 14.453], [12.514, 3.142, 4.666], [8.611, 2.226, 10.384], [1.439, 13.138, 2.659], [6.081, 9.112, 3.623], [3.799, 1.568, 3.157], [7.844, 12.606, 13.14], [2.694, 10.005, 2.392]], "Si": [[13.492, 8.294, 4.833], [3.492, 12.157, 2.543], [8.708, 5.191, 1.328], [4.875, 3.959, 6.907], [10.307, 0.702, 10.323], [3.609, 5.418, 4.893], [6.676, 11.253, 4.199], [8.338, 0.885, 5.806], [4.959, 7.806, 12.008], [8.733, 14.061, 3.226], [6.364, 7.299, 14.401], [13.774, 1.474, 3.813], [0.757, 3.533, 11.091], [13.758, 1.13, 10.571], [11.124, 5.441, 14.393], [3.144, 13.034, 13.722], [9.92, 13.052, 12.225], [7.776, 2.322, 8.28], [0.012, 10.586, 6.56], [11.485, 9.876, 12.636], [13.261, 7.629, 12.7], [1.833, 6.158, 11.628], [2.483, 2.209, 4.985]]}}, "run_times": ["melt and quench on a learned NEP in LAMMPS, and an anneal on PET-MAD-S 1.6, 6 runs (100 atoms): 1,162 to 1,249 s each on 4 vCPUs (AMD EPYC).", "r²SCAN+rVV10 relaxation in VASP, 6 runs (100 atoms): 331 to 1,472 s each on 16 vCPUs (AMD EPYC, Intel Xeon).", "r²SCAN response to a field in VASP, 4 runs (100 atoms): 963 to 2,279 s each on 16 vCPUs (AMD EPYC, Intel Xeon).", "r²SCAN+rVV10 force constants in VASP, 4 runs (100 atoms): 412 to 561 s each on 16 vCPUs (AMD EPYC, Intel Xeon).", "r²SCAN+rVV10 elastic constants in VASP, 6 runs (100 atoms): 902 to 1,136 s each on 16 vCPUs (AMD EPYC, Intel Xeon).", "HSE06 levels in VASP, 4 runs (100 atoms): 130 to 223 s each on 16 vCPUs (AMD EPYC, Intel Xeon).", "r²SCAN optical spectrum in VASP, 4 runs (100 atoms): 317 to 668 s each on 16 vCPUs (AMD EPYC, Intel Xeon)."]}